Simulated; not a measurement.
{"formula": "Sr2IrNbO6", "space_group": "P2_1/m", "property": "Bader charges", "method": {"name": "r²SCAN, with Bader's analysis of the density", "program": "our DFT code", "known_error": "In our tests on over 100 crystals, our DFT code's and VASP's mean charges of an element differed by 0.01 e in the median, and by about 0.3 e at most, in perchlorates, where our DFT code's match a calculation with all the electrons."}, "notes": ["Sites are numbered by element in the order of the structure's list, and are given only where an element's atoms differ by 0.05 e or more.", "A Bader charge is not an oxidation state: in a salt it's usually smaller, and in an alloy it also counts how the atoms share the space.", "Our own script averages the atoms' charges, and gives any maximum of the density on a bond between two like atoms of a non-metal or metalloid to those atoms.", "The values leave out spin–orbit coupling.", "The remaining notes are on the crystal's structure and ground state.", "With spin–orbit coupling a gap in r²SCAN is usually too narrow, so it needn't be nearer the real one than the gap without."], "caution": "The crystal's structure or ground state is in some doubt; see the notes after the results.", "values": {"mean_charges_e": {"Sr": 1.63, "Ir": 1.51, "Nb": 2.76, "O": -1.26}, "charges_of_unlike_sites_e": {"O1": -1.35, "O2": -1.19, "O3": -1.25, "O4": -1.25}, "mean_basin_volumes_Å3": {"Sr": 15.8, "Ir": 13.0, "Nb": 8.8, "O": 12.2}}, "structure": {"cell": {"a": 5.602, "b": 8.011, "c": 5.639, "beta": 89.75}, "sites": [["Sr", "2e", 0.0011, 0.25, 0.5077], ["Sr", "2e", 0.5069, 0.25, 0.0044], ["Ir", "2a", 0, 0, 0], ["Nb", "2d", 0.5, 0, 0.5], ["O", "2e", 0.5221, 0.25, 0.4586], ["O", "2e", 0.9458, 0.25, 0.0785], ["O", "4f", 0.2452, 0.5092, 0.2641], ["O", "4f", 0.2639, 0.0352, 0.7541]], "relaxed_in": "r²SCAN", "starting_structure": "a calculated one from the Open Quantum Materials Database"}, "ground_state": {"method": "r²SCAN", "program": "our DFT code", "energy_above_hull_meV_per_atom": 31, "magnetic_order": "none"}, "notes_on_the_results": {"notes": ["The remaining notes are on the crystal's structure and ground state.", "In our tests on compounds of Rh, Ir, Pd, Pt or Au with oxygen or a halogen, so narrow a gap in r²SCAN was typically 45 to 65% narrower than HSE06's, which may itself be too wide."]}, "run_times": {"this_property": ["Our DFT code, r²SCAN single point with Bader charges (20 atoms, 150 k-points): 15 s on 16 vCPUs (AMD EPYC)."]}}